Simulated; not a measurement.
{"formula": "Ni13Pt2", "space_group": "P-1", "property": "band gap", "method": {"name": "HSE06, without phonons or spin–orbit coupling", "program": "dft", "known_error": "In our tests HSE06 closed several narrow gaps, of up to 0.3 eV, and an optical one of 0.75 eV. A zero can also be false where the real crystal has a lower symmetry."}, "notes": ["The remaining notes are on the crystal's structure and ground state.", "r²SCAN can give a metal moments that are too large, or that the real one lacks, and can choose the wrong order."], "values": {"band_gap_eV": 0.0}, "structure": {"cell": {"a": 4.33, "b": 6.571, "c": 6.627, "alpha": 73.52, "beta": 76.74, "gamma": 88.96}, "sites": [["Ni", "1a", 0, 0, 0], ["Ni", "2i", 0.0669, 0.1288, 0.305], ["Ni", "2i", 0.1881, 0.3753, 0.9415], ["Ni", "2i", 0.256, 0.5022, 0.2427], ["Ni", "2i", 0.3101, 0.6292, 0.5702], ["Ni", "2i", 0.3763, 0.7498, 0.8726], ["Ni", "2i", 0.4383, 0.8809, 0.1822], ["Pt", "2i", 0.1346, 0.2419, 0.6206]], "relaxed_in": "r²SCAN", "starting_structure": "a calculated one from the Alexandria database"}, "ground_state": {"method": "r²SCAN", "program": "dft", "energy_above_hull_meV_per_atom": 91, "band_gap_eV": 0.0, "band_gap_with_spin_orbit_eV": 0.0, "magnetic_order": "ferromagnetic"}, "notes_on_the_results": {"notes": ["Neither spin has a gap at the Fermi level in HSE06."]}, "run_times": {"this_property": ["HSE06 single point with band energies (15 atoms, 96 k-points, bands at 14 k-points, spin-polarised): 5.2 min on 16 vCPUs (AMD EPYC).", "HSE06 single point (15 atoms, 96 k-points, spin-polarised): 4.2 min on 16 vCPUs (AMD EPYC).", "Together these used 2.5 vCPU-hours."]}}